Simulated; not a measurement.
{"formula": "Fe2AlSi", "space_group": "P4/mmm", "property": "magnetocrystalline anisotropy and orbital moments", "method": {"name": "r²SCAN with spin–orbit coupling, in the projected form, by second variation, summed by tetrahedra, without the spins' canting", "program": "dft", "known_error": "On 20 ferromagnetic metals in our tests, given their measured structures and orders, it had the measured easy direction for 16 and the anisotropy constant within a factor of two for 10, but another order can reverse its sign. r²SCAN has no unique form for spins that can tilt. On 60 random magnets with small cells, in the DFT code but with smearing, older PAW data and coarser k-meshes, the spin–orbit part in its multicollinear form, which we trust less, differed from the projected form's by a median of 21%, and had the other sign for 6."}, "notes": ["The anisotropy is for 0 K, and includes the dipolar energy. We haven't tested the orbital moments against measurements.", "The remaining notes are on the crystal's structure and ground state.", "r²SCAN puts the magnetic metals Cr, Fe and Co too low in energy beside many of their compounds, so one that has been made can seem unstable, most of all where that element is among its competing phases."], "caution": "Some of these results are doubtful; see the notes after them.", "structure": {"cell": {"a": 3.92, "c": 2.787}, "sites": [["Fe", "2e", 0, 0.5, 0.5], ["Al", "1a", 0, 0, 0], ["Si", "1c", 0.5, 0.5, 0]], "relaxed_in": "r²SCAN", "starting_structure": "a calculated one from the Alexandria database"}, "values": {"anisotropy_constant_MJ_per_m3": -0.013, "anisotropy_energy_meV_per_magnetic_atom": -0.0017, "easy_plane_at_right_angles_to": "c", "direction_is_clear_of_the_k_point_error": false, "spin_magnetisation_T": 0.1, "orbital_moments_μB": {"spins along c": {"Fe": 0.014}, "spins along a": {"Fe": 0.014}}}, "ground_state": {"method": "r²SCAN", "program": "dft", "energy_above_hull_meV_per_atom": 44, "magnetic_order": "ferromagnetic", "kind_of_order_is_decided_in_this_method": false}, "notes_on_the_results": {"notes": ["Spin–orbit coupling is added to the collinear state by second variation. In r²SCAN the spin moments within atomic spheres are Fe 0.21 μB.", "The spins come out lying in the plane at right angles to c. Along c they cost 0.0017 meV per magnetic atom more, so K = −0.0128 MJ/m³, to within about 0.0259 from the k-points and how they are summed. K is too near its error, so which direction is easier isn't settled.", "In meV per magnetic atom, the energy along a less that along c is made of −0.0045 from spin–orbit coupling in second variation with smearing, +0.0028 from removing the smearing and +0.0000 from the dipolar fields between the atoms (without a sample's shape). Half the change in each element's spin–orbit energy is Fe −0.0039, Al +0.0000, Si +0.0000. That splits what two elements cause together equally between them, and would add up to the first part if second order were exact. The shares leave out what removing the smearing adds, so they are at best a rough guide to which element causes the anisotropy.", "Orbital moments are means over a site's atoms, projected on orthogonalised (Löwdin) atomic orbitals, in second variation, and positive where parallel to the atom's spin.", "The anisotropy field 2|K|/M would be 0.315 T, but no field, magnetic hardness or energy product is given as a value, since K's sign isn't settled.", "The dipolar part is summed over the spin density of the run without spin–orbit coupling. It leaves out each atom's field on itself, taking an atom to be all the points that lie nearest to it.", "In its projected form, r²SCAN sees the spin density only along the direction that is being tested, so a tilt of the spins away from that direction has no exchange field. Symmetry lets the spins cant when they lie along some of these directions. The projected form leaves out the energy of that canting, which can exceed the whole anisotropy, and reverse its sign.", "The finest k-mesh has 8,192 points. The directions' energies are summed on it by tetrahedra, which have no smearing but converge more slowly with the k-mesh. The density, the spin and orbital moments and the elements' shares have a Gaussian smearing of 0.1 eV. The PAW data and the cutoff, of 561 eV, are the defaults of the DFT code.", "The remaining notes are on the crystal's structure and ground state.", "Another structure of this formula, one from OQMD in space group Pm-3m, lies 16 meV per atom below the crystal.", "The magnetic order is undecided, since the lowest states are too close to rank with confidence. DFT often gives a metal weak moments that the real one lacks, so this one's may not be real."]}, "run_times": {"this_property": ["r²SCAN single point (4 atoms, 1,024 k-points, spin-polarised): 10 s on 4 vCPUs (Intel Xeon).", "NumPy and SciPy, dipolar sum over the spin density: 1 s on 4 vCPUs (Intel Xeon).", "r²SCAN single point with force-theorem magnetic anisotropy, continued from the converged state (4 atoms, 1,024 k-points, 8,192-point k-mesh for the non-self-consistent bands, spin-polarised): 74 s on 4 vCPUs (Intel Xeon).", "Together these used 5.7 vCPU-minutes."]}}